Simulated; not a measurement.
{"formula": "Tl2NbOF5", "space_group": "I4mm", "property": "refractive index and optical absorption", "method": {"name": "r²SCAN+rVV10 by independent particles, moved to HSE06's gap, without excitons, local fields, phonons or spin–orbit coupling", "program": "dft", "known_error": "In our tests on 54 crystals with direct gaps over 1.2 eV, it missed the refractive index measured below the gap by 3% on average, while Abbe numbers were about a quarter too high, and absorption near the edge was often only half the measured."}, "notes": ["If p, d or f levels of Tl form a band edge, spin–orbit coupling mixes them, which can brighten a weak or forbidden transition, though not one that parity forbids.", "The onsets share the error of HSE06's gap. In our tests on 35 oxides of early transition metals to which it gave over 4 eV, HSE06's gap was always wider than the measured one, mostly an edge of absorption, by 1.0 eV on average.", "In our tests on five halides of Tl or Pb, HSE06's gap with the coupling was 0.4 to 1.0 eV narrower than the measured one.", "Coordinates of k are in the reciprocal axes of the conventional cell.", "The remaining notes are on the crystal's structure and ground state.", "In a wide-gap oxide of Ti, V, Nb, Ta, Mo or W, the gap in r²SCAN+rVV10 is typically 0 to 15% below the measured edge of absorption, by our tests."], "values": {"refractive_index_at_long_wavelengths": 1.81, "electronic_permittivity": 3.27, "refractive_index_at_589_nm": 1.84, "refractive_index_at_589_nm_by_polarisation": {"across c": 1.82, "along c": 1.89}, "birefringence_at_long_wavelengths": 0.065, "birefringence_at_589_nm": 0.07, "abbe_number": 34, "onset_of_direct_absorption_at_1_per_μm_eV": 5.24, "onset_above_band_gap_eV": 0.45, "onset_of_direct_absorption_at_10_per_μm_eV": 5.73, "direct_absorption_at_589_nm_per_μm": 0, "efficiency_of_an_ideal_solar_cell_0.5_μm_thick_by_direct_absorption_percent": 0.0}, "structure": {"cell": {"a": 5.784, "c": 9.51}, "sites": [["Tl", "4b", 0, 0.5, 0], ["Nb", "2a", 0, 0, 0.2509], ["O", "2a", 0, 0, 0.4368], ["F", "2a", 0, 0, 0.0288], ["F", "8c", 0.2356, 0.2356, 0.2246]], "relaxed_in": "r²SCAN+rVV10", "starting_structure": "a calculated one from the Alexandria database"}, "ground_state": {"method": "r²SCAN+rVV10", "program": "dft", "energy_above_hull_meV_per_atom": 42, "magnetic_order": "none"}, "notes_on_the_results": {"notes": ["Every transition is moved up by 0.92 eV, which makes the least direct gap 5.00 eV, as in HSE06. The band gap in HSE06 is 4.79 eV, and without phonons nothing is absorbed between the two.", "The transition across r²SCAN+rVV10's least direct gap, at the zone-boundary point k = (0.5, 0.5, 0), is forbidden or nearly so: its Kane energy 2|p|²/m is under 0.01 eV. The first transition at that point whose mean Kane energy is 1 eV or more lies 0.48 eV higher.", "The polarisations' onsets lie close together: their spread, from where one reaches 1 per μm to where all do, is 0.01 eV.", "Up to 12 eV, the mean ε₂, smoothed by 0.1 eV, has peaks of 2.9 at 6.4 eV, 4.9 at 7.6 eV, 5.6 at 8.3 eV and 3.5 at 11.4 eV."]}, "run_times": {"this_property": ["HSE06 single point with band energies (9 atoms, 32 k-points, bands at 2 k-points): 9 s on 16 vCPUs (Intel Xeon).", "r²SCAN+rVV10 single point with independent-particle optics (9 atoms, 5×5×5 k-mesh, 78 bands, k·p interpolation between the k-points): 28 s on 4 vCPUs (AMD EPYC).", "r²SCAN+rVV10 single point with independent-particle optics (9 atoms, 5×5×5 k-mesh, 1 k-point for the optics, 23 empty bands): 39 s on 4 vCPUs (Intel Xeon).", "Together these used 6.9 vCPU-minutes."]}}